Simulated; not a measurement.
{"formula": "Co2FeSi", "space_group": "Fm-3m", "property": "vacancy", "of": {"defect": "Fe vacancy", "charge": 0}, "method": {"name": "r²SCAN supercell, relaxed in a fixed cell", "program": "dft", "known_error": "In 25 pure metals the vacancy's energy was 0.3 eV from the measured one on average and up to 1.1 eV off; no alloy or metallic compound was checked, and of magnetic compounds only two oxides, whose O vacancies were 0.3 and 0.9 eV too high."}, "notes": ["It is in a ferromagnetic supercell of 64 atoms that repeats every 9.7 Å.", "In the compound the chemical potential of Fe is at most its element's, and wherever it is lower, the vacancy costs less by as much.", "The remaining notes are on the crystal's structure and ground state.", "r²SCAN can give a metal moments that are too large, or that the real one lacks, and can choose the wrong order."], "values": {"formation_energy_with_its_atom_put_in_its_element_eV": 1.13, "the_same_with_no_atom_moved_eV": 1.29, "element_as": "ferromagnetic bcc Fe (space group Im-3m)", "change_of_net_moment_muB": -7.6}, "structure": {"cell": {"a": 5.6}, "sites": [["Co", "8c", 0.25, 0.25, 0.25], ["Fe", "4a", 0, 0, 0], ["Si", "4b", 0.5, 0.5, 0.5]], "relaxed_in": "r²SCAN", "starting_structure": "a calculated one from the Materials Project"}, "ground_state": {"method": "r²SCAN", "program": "dft", "energy_above_hull_meV_per_atom": 0, "magnetic_order": "ferromagnetic"}, "notes_on_the_results": {"notes": ["Relaxing moves the nearest atoms: 8 Co by 0.02 Å outwards on average; 6 Si by 0.05 Å inwards on average.", "A learned potential (PET-OMat) gave DFT its first guess. It also pushed the atoms around this vacancy to look for other minima, and the lowest that it reached in that way led DFT to a higher form. Also relaxed: the same site from a pushed guess, 0.72 eV higher (its largest move is Co's 1.66 Å and its shortest new contact is Co–Co at 2.40 Å)."]}, "run_times": {"this_property": ["The learned potential PET-OMat, relaxations of a supercell with a vacancy (63 atoms, 1 defect position): 51 s on 16 vCPUs (AMD EPYC).", "r²SCAN relaxation in a fixed cell, 3 runs (3×3×3 k-mesh, spin-polarised): from 2.8 min (63 atoms, 4 steps) to 26 min (63 atoms, 11 steps) on 16 vCPUs, summing to 31 min.", "r²SCAN single point, 2 runs (4 atoms, spin-polarised): 4 s (432 k-points) and 10 s (3,456 k-points) on 4 vCPUs (AMD EPYC).", "r²SCAN single point, 2 runs (63 atoms, spin-polarised): 72 s (3×3×3 k-mesh) and 2.5 min (6×6×6 k-mesh) on 16 vCPUs.", "Together these used 9.6 vCPU-hours.", "Its runs, timed or not, include those on the perfect crystal, but not any shared ones behind its element's energy."]}}